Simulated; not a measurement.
{"step": "CHNH2* → NH2* + CH*", "face": "Ir(111)", "about": "Part of a network of reactions for the thermal atomic layer deposition of Ir on itself. The slab was cut from the crystal at rev-vdW-DF2's lattice (a = 3.859 Å), and is 11.1 Å thick, with its lowest 67% of atoms held. In rev-vdW-DF2's tests of this slab with Cl, CO and an adatom, a finer k-mesh than the energies' moved an energy of adsorption by up to 0.02 eV (1.0%), a wider cell (where the site was the same) by 0.05 eV (2.3%), and more held layers by 0.06 eV (2.9%), where the percentages are of those energies' mean size.", "method": "Plane-wave PAW DFT in our DFT code. rev-vdW-DF2 made the structures and vibrations, from starts that learned potentials proposed, and r²SCAN+rVV10, optB88-vdW and RPBE are single points on those structures. optB88-vdW is close kin to rev-vdW-DF2, so their agreement shows little, and RPBE has no dispersion, so it binds large fragments too weakly. A star marks what is adsorbed. Each fragment is alone in its cell on a clean face, where a film that grows is crowded and rough. Energies are electronic, with no zero-point energy unless they say so. The slab is Ir96, with its lowest 64 atoms held, in a cell of 1.03 nm² by 27.5 Å, with a dipole correction. Its k-mesh is 2×2 shifted for structures and 3×3 shifted for energies, which are extrapolated from a Gaussian smearing of 0.2 eV. Each energy had a search for lower electronic states. rev-vdW-DF2's also tested for a magnet, and the other methods have spin only where it found one. Wavenumbers are with the slab held still, so by the reduced mass the stretch of a bond to one of its atoms is too low, by up to about half where that atom is much the lighter. Reactants and products are each at their lowest found, and apart, from runs that aren't among those timed here. Atoms count as bonded within 1.22 times the sum of their covalent radii plus 0.1 Å, and hollows of different stacking aren't told apart.", "search": "The learned potential PET-MAD began 18 scans and 40 guesses with the bonds half made, and refined the lowest, which it also tried at 24 other places. Another learned potential climbed from 32 copies of the lowest tops. DFT tried 1 of the lowest paths, and a lower one may exist. Moves between sites and conformers are taken to be faster than the step. One calculator jumped between all these structures, which is the likely cause of any warning on its trajectory's energy.", "known_errors": ["Against 15 barriers of small molecules on Ru, Rh, Ir and NiAl, derived from measurements (three are those of functionals that match molecular beams, one of them RPBE), the mean absolute error was 0.41 eV (46% of the mean size) in rev-vdW-DF2, 0.50 (55%) in r²SCAN+rVV10, 0.35 (39%) in optB88-vdW and 0.16 (18%) in RPBE. On average rev-vdW-DF2 put the 7 from the gas 0.56 eV (77%) too low, the 5 splittings on the surface 0.29 eV (31%) too low and the 3 recombinations 0.28 eV (22%) too high. In rev-vdW-DF2, 29 differences between them of over 0.2 eV (0.87 on average) were 58% off, and 86% had the right sign. So rev-vdW-DF2 missed our pass mark (0.2 eV and 25%, with differences under 50% off and 85% right in sign). RPBE met it. Trends between faces are barely tested. No measured case had a halogen, a precursor or a large ligand, or was on Mo or a silicide.", "A random 162 steps were searched again on PET-MAD alone, about three times as hard and from another seed. In rev-vdW-DF2 its top was over 0.1 eV lower (about 14% of a typical barrier) in 24, and that much higher in 11. Only 10 of the lower ones were converged saddles that lead to the products, and those were at most 0.5 eV lower.", "As a test of the program alone, VASP made r²SCAN+rVV10 single points on the same structures for 1099 steps of smaller fragments without spin. Its barriers differed from our DFT code's by a mean 0.004 eV (0.6% of their mean size), and by at most 0.03."], "outcome": "The top is a saddle that was converged on DFT's forces, with a negative curvature along its mode. DFT relaxations from its two sides gave the structures before and after it. Those could stop at 0.05 eV/Å, so either may be a shelf and no true minimum.", "top_above_the_reactants_eV": {"rev-vdW-DF2": 1.09, "r²SCAN+rVV10": 1.14, "optB88-vdW": 1.05, "RPBE": 1.06, "range": "0.09 eV, 8% of their mean size (0.09 eV without RPBE)"}, "reaction_energy_eV": {"rev-vdW-DF2": -0.3, "r²SCAN+rVV10": -0.38, "optB88-vdW": -0.27, "RPBE": -0.25, "range": "0.13 eV, 43% of their mean size (0.11 eV without RPBE)", "signs": "agree"}, "rates": {"about": "By transition-state theory, at kT/h over the highest in free energy of the top and the two sides, with no tunnelling, diffusion or count of equivalent paths. Where two fragments meet, a constant is per site, and is to be multiplied by both coverages. The adsorbate's atoms vibrate harmonically on a rigid slab, with imaginary modes and those under 50 cm⁻¹ raised to that, which understates the entropy of what is loosely bound.", "°C": [200, 300, 400], "forward": {"rev-vdW-DF2_zero_point_change_to_the_top_eV": -0.14, "rev-vdW-DF2_prefactor_over_the_top_at_300_°C_per_s": "3.3e+13", "log10_rate_constant_per_s": {"rev-vdW-DF2": [3.2, 5.1, 6.5], "r²SCAN+rVV10": [2.7, 4.7, 6.1], "optB88-vdW": [3.7, 5.5, 6.8], "RPBE": [3.6, 5.4, 6.7], "range": [1.0, 0.8, 0.7], "range_without_RPBE": [1.0, 0.8, 0.7]}}, "backward": {"rev-vdW-DF2_zero_point_change_to_the_top_eV": -0.06, "rev-vdW-DF2_prefactor_over_the_top_at_300_°C_per_s": "2.5e+13", "log10_rate_constant_per_s": {"rev-vdW-DF2": [-0.8, 1.7, 3.5], "r²SCAN+rVV10": [-2.2, 0.6, 2.5], "optB88-vdW": [-0.1, 2.4, 4.1], "RPBE": [0.1, 2.5, 4.1], "range": [2.3, 1.9, 1.6], "range_without_RPBE": [2.1, 1.8, 1.6]}}}, "in_rev-vdW-DF2": {"apart": {"CHNH2*": "C to 2 Ir; N to 1 Ir", "CH*": "C to 3 Ir", "NH2*": "N to 2 Ir"}, "along_the_path": {"before": {"eV_against_the_top_on_the_structures_mesh": -1.08, "parting_C1–N3_Å": 1.48, "bonded": "C to 2 Ir; N to 1 Ir"}, "top": {"eV_against_the_top_on_the_structures_mesh": 0.0, "parting_C1–N3_Å": 2.24, "bonded": "C to 2 Ir; N to 1 Ir"}, "after": {"eV_against_the_top_on_the_structures_mesh": -0.68, "parting_C1–N3_Å": 3.52, "bonded": "C to 3 Ir; N to 1 Ir"}}, "at_the_top": {"bonds_to_the_slab_Å": {"C1–Ir(s)": [1.97, 1.97], "N3–Ir(s)": [2.02]}, "own_bonds_Å": {"C1–H2": 1.09, "N3–H4": 1.02, "N3–H5": 1.02}, "bader_charge_e": -0.37, "bader_charges_e": {"C1": -0.29, "H2": 0.11, "N3": -0.93, "H4": 0.37, "H5": 0.37}, "work_function_eV": {"clean": 5.75, "with_it": 5.03}, "d_band_centre_of_the_bonded_atoms_when_clean_eV": -2.13, "largest_move_of_a_slab_atom_Å": 0.12, "wavenumbers_cm-1": "412i 158 166 384 466 483 588 640 758 773 800 1452 3057 3351 3476", "structure_Å": "C1 0.00 0.00 1.47; H2 0.00 -0.32 2.51; N3 0.01 2.16 2.07; H4 0.86 2.39 2.59; H5 -0.84 2.40 2.60; Ir(s) -1.40 0.20 0.10; Ir(s) 1.40 0.19 0.10; Ir(s) -0.01 2.62 0.10"}}, "run_times": ["a search for a fragment's poses with the learned potential PET-MAD (101 atoms): 193 s on 16 vCPUs (AMD EPYC).", "a search for a step's saddles with the learned potential PET-MAD (101 atoms): 812 s on 16 vCPUs (AMD EPYC).", "rev-vdW-DF2 search for a saddle and its ends in our DFT code, with the learned potential PET-MAD choosing the steps (101 atoms): 573 s on 16 vCPUs (AMD EPYC).", "rev-vdW-DF2 relaxation of a slab in our DFT code (96 atoms): 58 s on 16 vCPUs (AMD EPYC).", "rev-vdW-DF2 single point on a slab in our DFT code, with a search for lower electronic states, 3 runs (96 to 101 atoms): 30 to 740 s each on 16 vCPUs (AMD EPYC).", "r²SCAN+rVV10 single point on a slab in our DFT code, with a search for lower electronic states, 2 runs (96 to 101 atoms): 206 to 322 s each on 16 vCPUs (AMD EPYC).", "optB88-vdW single point on a slab in our DFT code, with a search for lower electronic states, 2 runs (96 to 101 atoms): 52 to 95 s each on 16 vCPUs (AMD EPYC).", "RPBE single point on a slab in our DFT code, with a search for lower electronic states, 2 runs (96 to 101 atoms): 39 to 91 s each on 16 vCPUs (AMD EPYC).", "searches for saddles and their ends with a learned potential, and not DFT (101 atoms): 14 s on one shared H100.", "rev-vdW-DF2 force constants of an adsorbate by finite differences in our DFT code (101 atoms): 895 s on 16 vCPUs (AMD EPYC)."]}